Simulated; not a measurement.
{"formula": "C18H6Ca3O12", "space_group": "R-3", "property": "Bader charges", "method": {"name": "r²SCAN+rVV10, with Bader's analysis of the density", "program": "our DFT code", "known_error": "In our tests on over 100 crystals, our DFT code's and VASP's mean charges of an element differed by 0.01 e in the median, and by about 0.3 e at most, in perchlorates, where our DFT code's match a calculation with all the electrons."}, "notes": ["Sites are numbered by element in the order of the structure's list, and are given only where an element's atoms differ by 0.05 e or more.", "A Bader charge is not an oxidation state: in a salt it's usually smaller, and in an alloy it also counts how the atoms share the space.", "Our own script averages the atoms' charges, and gives any maximum of the density on a bond between two like atoms of a non-metal or metalloid to those atoms.", "The remaining notes are on the crystal's structure and ground state.", "The gap in r²SCAN+rVV10 is typically 20 to 30% too narrow, by our tests."], "structure": {"cell": {"a": 8.981, "c": 18.837}, "sites": [["Ca", "3a", 0, 0, 0], ["Ca", "6c", 0, 0, 0.1757], ["H", "18f", 0.0162, 0.2832, 0.4117], ["C", "18f", 0.0037, 0.3559, 0.2471], ["C", "18f", 0.009, 0.1591, 0.409], ["C", "18f", 0.0091, 0.1597, 0.5906], ["O", "18f", 0.0005, 0.2182, 0.234], ["O", "18f", 0.0367, 0.8338, 0.0832]], "relaxed_in": "r²SCAN+rVV10", "starting_structure": "a measured one from the Crystallography Open Database"}, "values": {"mean_charges_e": {"Ca": 1.67, "H": 0.1, "C": 0.57, "O": -1.32}, "charges_of_unlike_sites_e": {"C1": 1.73, "C2": -0.02, "C3": -0.01}, "mean_basin_volumes_Å3": {"Ca": 12.1, "H": 6.3, "C": 8.6, "O": 17.4}}, "ground_state": {"method": "r²SCAN+rVV10", "program": "our DFT code", "energy_above_hull_meV_per_atom": 171, "magnetic_order": "none"}, "run_times": {"this_property": ["Our DFT code, r²SCAN+rVV10 single point with Bader charges (39 atoms, 98 k-points): 24 s on 16 vCPUs (AMD EPYC)."]}}